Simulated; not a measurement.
{"formula": "ScCo3GeC", "space_group": "P6/mmm", "property": "Bader charges", "method": {"name": "r²SCAN, with Bader's analysis of the density", "program": "our DFT code", "known_error": "In our tests on over 100 crystals, our DFT code's and VASP's mean charges of an element differed by 0.01 e in the median, and by about 0.3 e at most, in perchlorates, where our DFT code's match a calculation with all the electrons."}, "notes": ["A Bader charge is not an oxidation state: in a salt it's usually smaller, and in an alloy it also counts how the atoms share the space.", "Our own script averages the atoms' charges, and gives any maximum of the density on a bond between two like atoms of a non-metal or metalloid to those atoms.", "Electrons between the atoms, as in an electride, count as an atom's unless the density has a maximum there.", "The remaining notes are on the crystal's structure and ground state.", "r²SCAN puts the magnetic metals Cr, Fe and Co too low in energy beside many of their compounds, so one that has been made can seem unstable, most of all where that element is among its competing phases."], "values": {"mean_charges_e": {"Sc": 1.59, "Co": -0.08, "Ge": -0.32, "C": -1.02}, "mean_basin_volumes_Å3": {"Sc": 10.7, "Co": 11.7, "Ge": 15.0, "C": 8.1}}, "structure": {"cell": {"a": 4.995, "c": 6.374}, "sites": [["Sc", "1a", 0, 0, 0], ["Sc", "1b", 0, 0, 0.5], ["Co", "6i", 0.5, 0, 0.3001], ["Ge", "2c", "1/3", "2/3", 0], ["C", "2d", "1/3", "2/3", 0.5]], "relaxed_in": "r²SCAN", "starting_structure": "a calculated one, made by putting other elements into a structure from the Materials Project or the Crystallography Open Database and relaxing it with the learned potential PET-OMat"}, "ground_state": {"method": "r²SCAN", "program": "our DFT code", "energy_above_hull_meV_per_atom": 51, "magnetic_order": "none"}, "run_times": {"this_property": ["Our DFT code, r²SCAN single point with Bader charges (12 atoms, 800 k-points): 41 s on 4 vCPUs (AMD EPYC)."]}}